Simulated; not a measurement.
{"formula": "Tl3MgIn3Br8", "space_group": "R-3m", "property": "orbital make-up of the electronic states", "method": {"name": "r²SCAN+rVV10, with Löwdin's projections of the states", "program": "our DFT code", "known_error": "In our tests on 61 crystals, our DFT code and VASP agreed within 0.05 eV on a centre and 1 point on a share nine times in ten, but another choice of orbitals often changes a share by 10 to 60% of itself, and typically moves a centre by 0.1 eV, or by 0.3 for an early metal's d and 0.7 for a metal's p."}, "notes": ["Our DFT code projects the states on free atoms' orbitals, made orthogonal by Löwdin's method, and our own script averages over energy, so counts and shares are approximate.", "A shell's centre is the mean energy of the middle 80% of its filled states, over all its element's atoms, and its marks are the means around their 10% and 90% points. Its count includes its share of the bonds, so a formally empty shell has one too.", "Energies are from the valence-band top, and states are counted down to −17 eV. A shell may have gaps between its marks, so its centre is a mean and needn't be a level. Weight in a distant band can pull a mark far out, and the centre too.", "The shares of the highest filled and the lowest empty state are means over any states that are degenerate with them. Those within 0.3 eV can differ, since a flatter band nearby can outweigh that state.", "The rest of the states lies in shells that aren't named, such as most elements' outer s, or in no orbital, as between the atoms. Most metals' empty p shells aren't projected on, so their neighbours' counts and shares take in part of that weight.", "These states are calculated without spin–orbit coupling, which would split Br 4p, In 5p and Tl 6p.", "The remaining notes are on the crystal's structure and ground state.", "Without spin–orbit coupling, the gap in r²SCAN+rVV10 of a halide of Tl or Pb is typically about 10% too narrow.", "With spin–orbit coupling a gap in r²SCAN+rVV10 is usually too narrow, so it needn't be nearer the real one than the gap without."], "values": {"filled_shells": {"Tl 6s": {"electrons_per_atom": 2.0, "centre_eV": -4.28, "lower_mark_eV": -5.4, "upper_mark_eV": -1.2}, "Tl 6p": {"electrons_per_atom": 0.8, "centre_eV": null, "lower_mark_eV": null, "upper_mark_eV": -1.4}, "In 5s": {"electrons_per_atom": 1.9, "centre_eV": -2.51, "lower_mark_eV": -4.6, "upper_mark_eV": -0.3}, "In 5p": {"electrons_per_atom": 0.8, "centre_eV": null, "lower_mark_eV": null, "upper_mark_eV": -1.9}, "Br 4p": {"electrons_per_atom": 5.4, "centre_eV": -2.59, "lower_mark_eV": -4.3, "upper_mark_eV": -1.2}}, "shares_within_0.3_eV_of_the_valence_band_top_percent": {"Br 4p": 51, "In 5s": 38, "Tl 6s": 7, "Tl 6p": 2, "In 5p": 1, "the rest": 1}, "shares_within_0.3_eV_of_the_conduction_band_bottom_percent": {"In 5p": 41, "Tl 6p": 40, "Br 4p": 2, "In 5s": 1, "Tl 6s": 1, "the rest": 15}, "shares_of_the_highest_filled_state_percent": {"Br 4p": 50, "In 5s": 36, "Tl 6s": 12, "the rest": 2}, "shares_of_the_lowest_empty_state_percent": {"In 5p": 42, "Tl 6p": 42, "the rest": 16}}, "structure": {"cell": {"a": 9.197, "c": 22.575}, "sites": [["Tl", "9d", 0.5, 0, 0.5], ["Mg", "3a", 0, 0, 0], ["In", "9e", 0.5, 0, 0], ["Br", "6c", 0, 0, 0.2509], ["Br", "18h", 0.1396, 0.8604, 0.0692]], "relaxed_in": "r²SCAN+rVV10", "starting_structure": "a calculated one from the Alexandria database"}, "ground_state": {"method": "r²SCAN+rVV10", "program": "our DFT code", "energy_above_hull_meV_per_atom": 73, "magnetic_order": "none"}, "notes_on_the_results": {"notes": ["Part of Tl 6p lies far down, among the s bands, which pull its lower mark down to −14.8 eV, and can pull its centre too, which comes out at −4.68 eV, so neither is given as a value.", "Part of In 5p lies far down, among the s bands, which pull its lower mark down to −14.8 eV, and can pull its centre too, which comes out at −4.54 eV, so neither is given as a value."]}, "run_times": {"this_property": ["Our DFT code, r²SCAN+rVV10 single point with density of states (15 atoms, 4×4×4 k-mesh, 8×8×8 k-mesh for the density of states): 48 s on 16 vCPUs (Intel Xeon)."]}}